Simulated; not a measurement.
{"formula": "Rb3TlNp2S6", "space_group": "C2/m", "property": "magnetic ordering temperature, exchange couplings and magnons", "method": {"name": "r²SCAN linear response, with a classical Monte Carlo", "program": "The DFT code and UppASD 6.0.2", "known_error": "Our tests had too few crystals with such spins to give its error."}, "notes": ["These values belong to the calculated collinear order, which may well not be the real one, and another order would have others.", "The spins are turned slightly, with all the electrons free to relax, and the energy is mapped on E = −Σ J e·e over pairs of unit vectors, so a positive J favours parallel spins.", "The response is on a k-mesh of 48 points, with 252 empty bands and a smearing of 0.05 eV.", "The Curie–Weiss temperature is much rougher than an ordering temperature, and can have the wrong sign where couplings compete.", "With the same couplings, quantum spins S would have mean-field and Curie–Weiss temperatures (S + 1)/S times as large as these classical ones.", "The remaining notes are on the crystal's structure and ground state.", "A partly filled 5f shell has several states in r²SCAN, and a calculation can end in one that is up to 0.1 eV per atom above the lowest, with another gap and another ranking of the magnetic orders.", "The ground state's moments on neptunium are the spins alone, without the orbital moments that spin–orbit coupling brings. The real moments on neptunium, and their order, may be quite different, or they may vanish.", "r²SCAN puts the filled 5f levels of neptunium too high and the empty ones too low, so the real gap may be much wider than r²SCAN's.", "r²SCAN+rVV10 can choose the wrong magnetic order, or give one to a crystal that really has none."], "caution": "Some of these results are doubtful; see the notes after them.", "values": {"neel_temperature_K": null}, "structure": {"cell": {"a": 19.109, "b": 4.147, "c": 9.101, "beta": 105.23}, "sites": [["Rb", "2a", 0, 0, 0], ["Rb", "4i", 0.3499, 0, 0.6607], ["Tl", "2c", 0, 0, 0.5], ["Np", "4i", 0.3294, 0, 0.1649], ["S", "4i", 0.1753, 0, 0.6425], ["S", "4i", 0.1798, 0, 0.0489], ["S", "4i", 0.4674, 0, 0.2375]], "relaxed_in": "r²SCAN+rVV10", "starting_structure": "a calculated one from the Alexandria database"}, "ground_state": {"method": "r²SCAN+rVV10", "program": "dft", "energy_above_hull_meV_per_atom": 21, "magnetic_order": "antiferromagnetic"}, "notes_on_the_results": {"notes": ["Because of the f moments of Np, none of the figures below is given as a value.", "In this calculation it is an insulator. Its spins are Np 2.98 μB, with what they induce around them. Spin–orbit coupling is left out, and the functional describes the f moments of Np badly, so what follows may be far from the truth.", "The chief couplings in meV, each with the first atom's number of such neighbours and how their spins lie: Np–Np +3.54 (2 at 4.15 Å, opposed), +4.78 (2 at 4.21 Å, half opposed), −0.09 (1 at 7.67 Å, opposed), +0.01 (2 at 7.78 Å, half opposed), −0.08 (2 at 8.29 Å, parallel).", "All of one atom's couplings add up to: Np −6.87 meV. In such a sum each counts as positive where it favours this order. The model fades them out between 7 and 14 Å, and each sum is of the faded ones, though the chief couplings are given whole. Pairs that the crystal's symmetry relates have different couplings in this order, which no Heisenberg model on a rigid lattice would give. The couplings are therefore averaged, and then add up to: Np −7.14 meV. In the model, parallel spins lie 12 meV per spin below this order, with the structure held.", "Cooled in UppASD, the model ends in another collinear order, 12 meV per spin below this order. In that state the Np–Np pairs at 4.15 Å that are opposed in this order have a mean cosine of +1.00, and the Np–Np pairs at 4.21 Å that are opposed in this order have a mean cosine of +1.00. That is for the averaged couplings. With those that were calculated, a small turn lowers this order's energy markedly, so a canted state or another order may lie lower.", "In a classical Monte Carlo (UppASD) the cooled state orders at 12 K, against 64 K in mean field. That state isn't the collinear order that was calculated. Couplings from small turns may not hold so far from the calculated order, so they suggest only that turning some spins would lower it. Its couplings of over a twentieth of the strongest join the spins only into chains. The Monte Carlo's figure then rests on what little holds the order together, and on the shape of the sample that was simulated, so it isn't given as a value. Whether and where the real crystal orders would also depend on quantum fluctuations and on the anisotropy, which is left out. The Curie–Weiss temperature is +63 K for these classical spins.", "In our tests this response put near neighbours' couplings up to about 4 meV too far in favour of the order that it started from. With couplings as weak as these, that can decide whether the order is stable, and raise its temperature and its magnons' energies and speeds."]}, "run_times": {"this_property": ["r²SCAN single point (24 atoms, 36 k-points, spin-polarised, light settings): 6.2 min on 16 vCPUs (Intel Xeon).", "r²SCAN single point with exchange couplings (24 atoms, 48 k-points, spin-polarised): 26 min on 32 vCPUs (Intel Xeon).", "UppASD, classical Heisenberg Monte Carlo temperature scan with the model's ground state (4 spins and 122 couplings per cell, supercells of some thousands of spins): 38 s on 16 vCPUs (Intel Xeon).", "Together these used 16 vCPU-hours."]}}